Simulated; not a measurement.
{"material": "amorphous Hf₅₂Al₃₆Si₁₂ oxide", "family": "amorphous high-κ oxides", "design": {"base": "Hf", "second": "Si", "second_percent": 12, "third": "Al", "third_percent": 36, "fourth": null, "fourth_percent": 0, "nitrogen": 0}, "nominal_atomic_percent": {"Al": 12.77, "Hf": 18.44, "O": 64.54, "Si": 4.26}, "method": "One cell of this glass, which learned potentials quenched from the melt and DFT then relaxed. One cell's values scatter about the glass's. Springs kept the hot anions from pairing. So fast a quench leaves more disorder than a real glass has, and the composition may really crystallise or unmix. VASP then calculated the cells in r²SCAN+rVV10 at one k-point, without spin. A cell counts as relaxed if no force is over 0.15 eV/Å. A learned potential proposes how the ions follow a strain or a field, and directions in which it slides are pinned. That can leave one cell's modulus a fifth too high. The moduli are Voigt's averages, an upper bound. Neighbours are counted within 1.32 times the cation's usual distance to its three nearest anions, and their means are over the cations. The mean bond length averages each kind of bond's median. The formation energy is from the elements' crystals and molecules, whose runs had their own cutoff and k-meshes, with no correction. The electrons' responses are plain r²SCAN's. The spectrum is of independent electrons on a finer mesh, with the empty bands raised by HSE06's shift. Tauc's line is fitted where α is 30,000 to 200,000 per cm, and no gap is given where it ends well below the cells' lowest transitions. The index is at 633 nm, from ε∞ in a finite field, with that spectrum's dispersion.", "check_against_measurements": {"summary": "Against measurements on dense films and bulk glasses of oxides and oxynitrides, this method's mean error, and its root-mean-square error in a change, were: density 1% low and 5% (45 cases); Young's modulus 18% low and 21% (29 cases); index 1% high and 3% (34 cases); dielectric constant κ 3% low and 37% (76 cases); Tauc gap 13% low and 23% (31 cases, and 1 with no value). Over amorphous materials of all sorts, they were 1% high and 2% for 50 bond lengths, and 1% high and 13% for 53 coordination numbers. No formation energy or thermal conductivity was compared.", "properties": {"density": {"bar": "met", "least_change_taken_as_resolved": "12%"}, "Young's modulus": {"bar": "missed, with an error in a change of 21% (23% among films), against a bar of 11% and 64% for predicting no change", "least_change_taken_as_resolved": "26%"}, "refractive index": {"bar": "missed, with an error in a change of 4.1% among films, against a bar of 3.5% and 19% for predicting no change", "least_change_taken_as_resolved": "7%"}, "dielectric constant κ": {"bar": "missed, with an error in a change of 37% (45% among films), against a bar of 15% and 90% for predicting no change", "least_change_taken_as_resolved": "57%"}, "Tauc gap": {"bar": "missed, with an error in a change of 23%, against a bar of 9% and 39% for predicting no change", "least_change_taken_as_resolved": "26%"}, "mean bond length": {"bar": "missed, with an error in a change of 2.7% among films, against a bar of 2% and 22% for predicting no change", "least_change_taken_as_resolved": "4%"}, "mean coordination number": {"bar": "missed, with an error in a change of 13% (15% among films), against a bar of 10% and 69% for predicting no change", "least_change_taken_as_resolved": "17%"}}}, "atoms_in_the_cell": {"Al": 14, "Hf": 18, "O": 65, "Si": 4}, "density_g_per_cm3": 6.477, "youngs_modulus_gpa": 114.708, "mean_coordination": 5.278, "mean_bond_length_angstrom": 1.957, "formation_energy_ev_per_atom": -3.442, "static_dielectric_constant": 13.557, "refractive_index": 1.875, "tauc_gap_ev": 5.786, "bulk_modulus_gpa": 114.52, "shear_modulus_gpa": 43.024, "electronic_dielectric_constant": 3.437, "hse06_gap_between_levels_at_gamma_ev": 5.566, "failures": [], "structure_from_the_learned_potential": {"cubic_cell_side_angstrom": 10.694, "positions_angstrom": {"Al": [[4.897, 6.967, 9.384], [0.953, 1.666, 8.24], [7.013, 6.906, 3.938], [2.75, 1.778, 3.957], [3.029, 4.566, 9.204], [1.013, 9.296, 7.93], [4.059, 4.685, 3.543], [1.397, 4.598, 2.849], [3.973, 2.997, 0.71], [5.734, 3.561, 5.452], [7.966, 2.975, 0.755], [9.399, 4.652, 4.861], [3.433, 5.683, 6.638], [6.622, 0.668, 6.48]], "Hf": [[10.122, 1.736, 2.996], [7.868, 5.631, 7.201], [9.873, 6.718, 2.498], [7.876, 5.728, 10.231], [4.298, 8.902, 4.745], [9.312, 9.12, 5.482], [0.503, 4.128, 0.072], [6.212, 2.687, 8.797], [1.426, 0.555, 0.05], [0.816, 9.657, 2.927], [3.946, 10.204, 8.208], [6.196, 1.784, 3.146], [7.167, 10.431, 10.077], [4.306, 10.517, 1.648], [1.96, 8.098, 0.136], [6.558, 8.485, 7.12], [0.226, 6.383, 7.841], [1.672, 7.03, 4.75]], "O": [[5.963, 7.728, 5.127], [5.361, 10.091, 10.691], [8.197, 7.473, 6.276], [4.175, 0.853, 3.454], [9.502, 2.776, 4.836], [4.315, 4.77, 5.394], [9.363, 10.325, 3.404], [10.646, 2.484, 7.149], [2.538, 3.967, 0.122], [1.203, 0.927, 3.705], [6.709, 10.532, 2.91], [3.97, 5.845, 8.348], [7.463, 1.812, 10.21], [7.654, 9.287, 8.613], [9.972, 0.297, 5.887], [9.737, 5.227, 6.498], [3.52, 7.09, 10.581], [3.492, 7.289, 5.68], [5.836, 6.184, 2.85], [2.972, 2.003, 5.636], [0.207, 5.301, 4.011], [2.644, 9.782, 9.8], [8.19, 2.186, 2.307], [7.559, 9.941, 5.977], [4.583, 8.941, 2.816], [2.322, 9.757, 1.508], [2.638, 5.893, 3.416], [4.628, 3.396, 9.721], [8.058, 8.227, 3.268], [5.926, 6.366, 0.099], [4.376, 4.582, 1.638], [6.916, 4.37, 1.019], [9.162, 4.046, 0.016], [5.338, 1.926, 1.355], [1.642, 5.971, 6.454], [0.38, 8.191, 1.568], [6.283, 1.791, 5.17], [0.036, 0.465, 1.442], [0.938, 7.92, 9.101], [5.035, 2.877, 7.066], [5.515, 3.598, 3.67], [1.177, 5.204, 9.17], [10.576, 8.042, 4.088], [8.45, 5.779, 3.82], [0.016, 8.335, 6.783], [2.498, 9.608, 7.082], [8.033, 1.744, 7.054], [2.706, 3.417, 3.279], [7.341, 4.277, 8.694], [9.181, 6.242, 8.815], [2.726, 3.929, 7.533], [2.824, 1.482, 8.144], [7.2, 4.479, 5.776], [4.874, 8.479, 8.437], [0.739, 2.282, 9.886], [2.241, 8.94, 4.182], [3.008, 1.439, 0.8], [5.098, 10.058, 6.318], [0.481, 0.053, 8.777], [0.344, 3.215, 2.094], [6.567, 6.725, 8.355], [0.654, 5.622, 1.483], [5.892, 0.696, 8.262], [8.664, 6.705, 0.998], [8.21, 9.74, 0.948]], "Si": [[9.476, 1.803, 6.292], [5.727, 5.425, 1.445], [8.034, 9.705, 2.544], [3.402, 2.571, 7.027]]}}, "structure_relaxed_by_dft": {"cubic_cell_side_angstrom": 10.674, "positions_angstrom": {"Al": [[4.892, 6.943, 9.351], [0.964, 1.684, 8.222], [6.976, 6.907, 3.926], [2.74, 1.76, 3.979], [3.018, 4.603, 9.219], [1.039, 9.282, 7.856], [4.046, 4.674, 3.543], [1.391, 4.579, 2.839], [3.956, 2.975, 0.707], [5.737, 3.55, 5.447], [7.939, 2.977, 0.766], [9.335, 4.634, 4.839], [3.426, 5.673, 6.617], [6.611, 0.664, 6.481]], "Hf": [[10.107, 1.729, 2.987], [7.874, 5.614, 7.19], [9.86, 6.694, 2.481], [7.844, 5.73, 10.207], [4.264, 8.915, 4.746], [9.281, 9.09, 5.437], [0.489, 4.124, 0.061], [6.215, 2.691, 8.79], [1.424, 0.533, 0.026], [0.815, 9.633, 2.896], [3.96, 10.198, 8.218], [6.191, 1.787, 3.147], [7.151, 10.42, 10.05], [4.297, 10.48, 1.653], [1.937, 8.052, 0.116], [6.551, 8.47, 7.107], [0.229, 6.378, 7.812], [1.65, 7.017, 4.752]], "O": [[5.94, 7.724, 5.13], [5.337, 10.061, 10.657], [8.197, 7.463, 6.275], [4.152, 0.817, 3.473], [9.472, 2.752, 4.819], [4.316, 4.753, 5.395], [9.333, 10.315, 3.386], [10.634, 2.488, 7.123], [2.519, 3.937, 0.129], [1.197, 0.921, 3.703], [6.66, 10.508, 2.913], [3.992, 5.823, 8.301], [7.453, 1.808, 10.204], [7.657, 9.282, 8.591], [9.961, 0.28, 5.87], [9.729, 5.231, 6.46], [3.464, 6.985, 10.51], [3.47, 7.277, 5.666], [5.801, 6.174, 2.847], [2.991, 2.006, 5.652], [0.174, 5.276, 3.977], [2.643, 9.73, 9.775], [8.166, 2.189, 2.318], [7.551, 9.927, 5.958], [4.575, 8.895, 2.818], [2.326, 9.708, 1.491], [2.624, 5.87, 3.423], [4.641, 3.41, 9.728], [8.029, 8.23, 3.285], [5.893, 6.366, 0.103], [4.347, 4.555, 1.644], [6.877, 4.363, 0.998], [9.134, 4.047, 0.032], [5.311, 1.904, 1.367], [1.644, 5.922, 6.44], [0.344, 8.186, 1.524], [6.261, 1.781, 5.171], [0.05, 0.462, 1.44], [0.948, 7.922, 9.038], [5.044, 2.89, 7.073], [5.508, 3.596, 3.665], [1.182, 5.231, 9.17], [10.551, 8.02, 4.038], [8.412, 5.785, 3.8], [0.069, 8.298, 6.697], [2.536, 9.608, 7.035], [8.018, 1.747, 7.043], [2.689, 3.396, 3.296], [7.349, 4.266, 8.674], [9.177, 6.215, 8.797], [2.708, 3.91, 7.568], [2.842, 1.471, 8.16], [7.226, 4.453, 5.743], [4.876, 8.46, 8.431], [0.72, 2.27, 9.874], [2.231, 8.919, 4.161], [2.998, 1.42, 0.783], [5.108, 10.045, 6.333], [0.514, 0.055, 8.718], [0.33, 3.218, 2.074], [6.571, 6.707, 8.353], [0.68, 5.627, 1.469], [5.887, 0.697, 8.268], [8.616, 6.698, 1.006], [8.173, 9.733, 0.95]], "Si": [[9.461, 1.789, 6.274], [5.69, 5.415, 1.44], [7.997, 9.696, 2.545], [3.412, 2.575, 7.048]]}}, "run_times": ["melt and quench on the learned potential PET-MAD-S 1.6 (with VASP's single points, to correct its pressure), 6 runs (96 to 101 atoms): 5,002 to 7,903 s each on 4 vCPUs (AMD EPYC, Intel Xeon).", "r²SCAN+rVV10 relaxation in VASP, 6 runs (96 to 101 atoms): 255 to 495 s each on 16 vCPUs (AMD EPYC, Intel Xeon).", "r²SCAN response to a field in VASP, 4 runs (96 to 101 atoms): 1,109 to 1,574 s each on 16 vCPUs (AMD EPYC).", "r²SCAN+rVV10 force constants in VASP, 4 runs (96 to 101 atoms): 480 to 895 s each on 16 vCPUs (AMD EPYC, Intel Xeon).", "r²SCAN+rVV10 elastic constants in VASP, 6 runs (96 to 101 atoms): 816 to 1,598 s each on 16 vCPUs (AMD EPYC, Intel Xeon).", "HSE06 levels in VASP, 4 runs (96 to 101 atoms): 170 to 263 s each on 16 vCPUs (AMD EPYC).", "r²SCAN optical spectrum in VASP, 4 runs (96 to 101 atoms): 370 to 501 s each on 16 vCPUs (AMD EPYC, Intel Xeon)."]}